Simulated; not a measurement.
{"material": "amorphous C₈₈H₁₂ at 3.004 g/cm³", "family": "covalent amorphous films", "design": {"base": "C", "second": "H", "second_percent": 12, "third": null, "third_percent": 0, "fourth": null, "fourth_percent": 0, "packing": 93}, "nominal_atomic_percent": {"C": 88.0, "H": 12.0}, "method": "One cell of this glass, which learned potentials quenched from the melt and DFT then relaxed. One cell's values scatter about the glass's. Springs hindered gas molecules from forming while it was hot, and where there is Si they also hinder any O from bonding to C or H. The density is an input. So fast a quench leaves far more dangling bonds than a real film has, and the composition may really crystallise or unmix. VASP then calculated the cells in r²SCAN+rVV10 at one k-point, without spin. A cell counts as relaxed if no force is over 0.15 eV/Å. A learned potential proposes how the ions follow a strain or a field, and directions in which it slides are pinned. That can leave one cell's modulus a fifth too high. The moduli are Voigt's averages, an upper bound. Neighbours are counted within 0.4 Å of the sum of their covalent radii but not across four-membered rings, and their means are over the atoms other than hydrogen. The mean bond length averages each kind of bond's median, and leaves out bonds to hydrogen. The formation energy is from the elements' crystals and molecules, whose runs had their own cutoff and k-meshes, with no correction. The electrons' responses are plain r²SCAN's. The spectrum is of independent electrons on a finer mesh, with the empty bands raised by HSE06's shift. The index is at 633 nm, from ε∞ in a finite field, with that spectrum's dispersion. A defect's absorption can pull a cell's index below √ε∞.", "check_against_measurements": {"summary": "Against measurements on deposited films, at their measured densities, this method's mean error, and its root-mean-square error in a change, were: Young's modulus 15% high and 31% (9 cases, and 4 with no value); index 31% high and 76% (10 cases, and 7 with no value); dielectric constant κ 4% low and 23% (13 cases, and 1 with no value). Over amorphous materials of all sorts, they were 1% high and 2% for 50 bond lengths, and 1% high and 13% for 53 coordination numbers. The index did no better than predicting no change. No formation energy or thermal conductivity was compared.", "properties": {"Young's modulus": {"bar": "missed, with an error in a change of 31%, against a bar of 22% and 143% for predicting no change", "least_change_taken_as_resolved": "37%"}, "dielectric constant κ": {"bar": "missed, with an error in a change of 23%, against a bar of 15% and 40% for predicting no change", "least_change_taken_as_resolved": "27%"}, "mean bond length": {"bar": "missed, with an error in a change of 2.7% among films, against a bar of 2% and 22% for predicting no change", "least_change_taken_as_resolved": "4%"}, "mean coordination number": {"bar": "missed, with an error in a change of 13% (15% among films), against a bar of 10% and 69% for predicting no change", "least_change_taken_as_resolved": "17%"}}, "failed": {"refractive index": "an error in a change of 76%, against a bar of 3.5% and 18% for predicting no change"}}, "atoms_in_the_cell": {"C": 94, "H": 12}, "density_g_per_cm3": 3.004, "youngs_modulus_gpa": 703.54, "mean_coordination": 3.766, "mean_bond_length_angstrom": 1.528, "formation_energy_ev_per_atom": 0.467, "pressure_gpa": 10.414, "bulk_modulus_gpa": 339.138, "shear_modulus_gpa": 304.76, "hse06_gap_between_levels_at_gamma_ev": 0.303, "failures": ["It gave no response to a field. Its gap in r²SCAN is under 0.25 eV, which is too narrow for a finite field."], "structure_from_the_learned_potential": {"cubic_cell_side_angstrom": 8.576, "positions_angstrom": {"C": [[6.837, 8.315, 4.335], [5.279, 5.084, 1.219], [8.316, 4.502, 2.867], [4.284, 1.1, 0.027], [3.239, 6.609, 1.671], [5.508, 4.09, 3.671], [1.818, 8.385, 0.32], [8.167, 3.74, 4.101], [6.531, 3.324, 5.986], [7.68, 6.643, 1.051], [1.832, 4.574, 4.748], [2.391, 4.437, 3.337], [1.471, 1.637, 2.198], [7.128, 5.545, 4.678], [0.193, 1.535, 7.769], [2.17, 7.089, 4.764], [6.926, 1.845, 5.844], [3.011, 0.639, 3.746], [3.393, 1.126, 7.307], [3.214, 1.76, 0.775], [3.645, 2.93, 1.672], [0.969, 2.711, 1.139], [7.604, 7.885, 0.157], [0.752, 4.824, 0.117], [2.508, 4.506, 7.071], [4.527, 2.988, 4.087], [7.242, 6.129, 6.947], [8.501, 1.874, 6.284], [3.466, 6.949, 5.476], [4.86, 3.578, 7.863], [5.168, 3.743, 6.377], [0.3, 0.948, 2.698], [5.907, 3.927, 2.115], [7.601, 2.374, 8.286], [2.65, 8.38, 7.532], [1.516, 4.101, 1.197], [0.6, 0.002, 3.724], [8.479, 6.349, 4.502], [2.709, 2.273, 8.061], [7.463, 4.029, 1.71], [6.092, 1.097, 6.813], [6.308, 6.142, 5.723], [5.105, 5.308, 6.173], [3.985, 5.51, 5.274], [2.31, 1.968, 3.459], [6.821, 4.06, 4.647], [0.333, 0.203, 8.502], [7.437, 3.64, 7.165], [2.443, 0.779, 1.434], [1.854, 7.026, 0.987], [0.555, 3.819, 5.029], [5.137, 2.663, 1.612], [3.807, 5.251, 1.435], [4.581, 5.412, 3.843], [3.228, 3.074, 3.151], [6.411, 1.518, 8.237], [7.053, 7.476, 7.439], [1.205, 4.718, 2.468], [1.907, 8.285, 4.081], [2.914, 7.175, 6.926], [3.655, 0.37, 2.384], [5.252, 2.268, 0.114], [1.123, 3.857, 7.495], [7.862, 5.165, 0.579], [8.006, 2.679, 1.18], [7.337, 6.869, 2.371], [8.247, 7.86, 4.643], [6.495, 0.617, 2.03], [6.609, 1.29, 4.491], [3.436, 5.458, 2.868], [5.642, 4.673, 8.456], [7.003, 4.917, 7.919], [1.283, 2.482, 8.21], [3.349, 3.694, 8.048], [5.188, 1.588, 3.96], [4.124, 1.547, 6.056], [1.531, 6.04, 8.522], [6.727, 8.006, 2.881], [2.331, 5.969, 7.455], [5.91, 7.609, 5.398], [4.918, 8.333, 0.454], [7.758, 1.435, 2.053], [4.08, 3.102, 5.548], [4.238, 7.735, 1.775], [7.699, 5.835, 3.324], [4.174, 0.708, 4.76], [4.522, 7.904, 5.114], [6.399, 0.238, 0.59], [2.997, 4.342, 5.662], [5.185, 1.349, 2.463], [1.289, 6.027, 4.795], [3.056, 4.093, 0.901], [6.307, 8.272, 6.662], [0.193, 3.454, 6.421]], "H": [[1.253, 5.787, 2.411], [4.81, 7.606, 8.245], [1.666, 2.201, 4.294], [0.58, 1.397, 5.57], [8.291, 6.019, 6.662], [5.07, 7.411, 2.403], [5.796, 5.984, 1.497], [8.538, 8.11, 5.666], [4.857, 5.728, 7.168], [5.206, 6.281, 3.704], [7.287, 1.789, 3.818], [1.092, 7.143, 1.748]]}}, "structure_relaxed_by_dft": {"cubic_cell_side_angstrom": 8.576, "positions_angstrom": {"C": [[6.834, 8.319, 4.32], [5.283, 5.084, 1.246], [8.323, 4.499, 2.863], [4.286, 1.095, 0.037], [3.241, 6.605, 1.691], [5.502, 4.087, 3.67], [1.842, 8.392, 0.318], [8.166, 3.722, 4.092], [6.538, 3.327, 5.985], [7.701, 6.639, 1.027], [1.829, 4.567, 4.756], [2.397, 4.43, 3.345], [1.47, 1.647, 2.2], [7.126, 5.55, 4.664], [0.205, 1.53, 7.761], [2.162, 7.073, 4.763], [6.918, 1.846, 5.838], [3.0, 0.643, 3.749], [3.401, 1.125, 7.315], [3.216, 1.767, 0.782], [3.646, 2.934, 1.684], [0.971, 2.708, 1.141], [7.636, 7.898, 0.134], [0.763, 4.827, 0.116], [2.513, 4.508, 7.079], [4.526, 2.984, 4.092], [7.238, 6.136, 6.935], [8.507, 1.868, 6.282], [3.449, 6.93, 5.474], [4.88, 3.569, 7.881], [5.177, 3.745, 6.39], [0.291, 0.958, 2.705], [5.91, 3.93, 2.114], [7.599, 2.371, 8.279], [2.661, 8.391, 7.528], [1.517, 4.099, 1.2], [0.594, 0.003, 3.731], [8.464, 6.344, 4.495], [2.72, 2.279, 8.063], [7.471, 4.038, 1.699], [6.05, 1.108, 6.791], [6.291, 6.136, 5.718], [5.1, 5.311, 6.176], [3.978, 5.496, 5.273], [2.303, 1.969, 3.461], [6.821, 4.068, 4.645], [0.363, 0.188, 8.48], [7.444, 3.648, 7.162], [2.446, 0.784, 1.435], [1.871, 7.033, 0.99], [0.548, 3.805, 5.025], [5.138, 2.665, 1.616], [3.807, 5.253, 1.437], [4.575, 5.403, 3.847], [3.228, 3.072, 3.163], [6.404, 1.519, 8.232], [7.052, 7.49, 7.42], [1.206, 4.715, 2.474], [1.895, 8.286, 4.084], [2.945, 7.178, 6.927], [3.654, 0.38, 2.386], [5.253, 2.269, 0.119], [1.132, 3.861, 7.499], [7.873, 5.164, 0.579], [8.008, 2.678, 1.18], [7.347, 6.87, 2.349], [8.234, 7.858, 4.647], [6.489, 0.627, 2.028], [6.598, 1.292, 4.485], [3.433, 5.461, 2.873], [5.661, 4.683, 8.467], [7.008, 4.932, 7.899], [1.288, 2.484, 8.211], [3.357, 3.694, 8.059], [5.179, 1.579, 3.955], [4.164, 1.533, 6.074], [1.535, 6.055, 8.512], [6.748, 8.007, 2.867], [2.351, 5.975, 7.458], [5.887, 7.596, 5.397], [4.926, 8.326, 0.47], [7.749, 1.448, 2.067], [4.092, 3.094, 5.562], [4.239, 7.734, 1.803], [7.703, 5.838, 3.308], [4.166, 0.697, 4.758], [4.51, 7.88, 5.077], [6.407, 0.247, 0.583], [2.997, 4.327, 5.67], [5.167, 1.342, 2.462], [1.291, 6.015, 4.806], [3.058, 4.093, 0.907], [6.282, 8.269, 6.654], [0.199, 3.448, 6.42]], "H": [[1.261, 5.78, 2.408], [4.8, 7.59, 8.261], [1.666, 2.206, 4.305], [0.588, 1.375, 5.574], [8.289, 6.024, 6.644], [5.056, 7.401, 2.443], [5.745, 6.003, 1.538], [8.511, 8.113, 5.674], [4.821, 5.755, 7.144], [5.203, 6.274, 3.71], [7.273, 1.816, 3.833], [1.099, 7.156, 1.742]]}}, "run_times": ["melt and quenches on learned NEPs in LAMMPS, and an anneal on PET-MAD-S 1.6, 6 runs (105 to 112 atoms): 6,331 to 8,435 s each on 4 vCPUs (AMD EPYC).", "r²SCAN+rVV10 relaxation in VASP, 5 runs (105 to 112 atoms): 239 to 781 s each on 16 vCPUs (AMD EPYC, Intel Xeon).", "r²SCAN response to a field in VASP (112 atoms): 1,168 s on 16 vCPUs (AMD EPYC).", "r²SCAN+rVV10 force constants in VASP (112 atoms): 645 s on 16 vCPUs (AMD EPYC).", "r²SCAN+rVV10 elastic constants in VASP, 5 runs (105 to 112 atoms): 457 to 1,356 s each on 16 vCPUs (AMD EPYC, Intel Xeon).", "HSE06 levels in VASP, 4 runs (106 to 112 atoms): 57 to 549 s each on 16 vCPUs (AMD EPYC, Intel Xeon).", "r²SCAN optical spectrum in VASP, 4 runs (106 to 112 atoms): 209 to 590 s each on 16 vCPUs (AMD EPYC).", "r²SCAN response to a field in VASP, with no result, 3 runs: 56 to 3,474 s each on 16 vCPUs (AMD EPYC)."]}